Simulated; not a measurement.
{"formula": "Sr3CaSe4", "space_group": "Cmmm", "property": "Seebeck coefficient against doping and temperature", "of": {"carriers": "holes"}, "method": {"name": "Boltzmann equation at a constant relaxation time, on r²SCAN's bands with spin–orbit coupling and without rVV10", "program": "The DFT code and BoltzTraP2 26.3.1", "known_error": "In our only tests with gaps over 1 eV in r²SCAN, on three oxides and TiCoSb, whose gaps reach 2.2 eV, it fell short of all 14 measured coefficients, typically by a third."}, "notes": ["BoltzTraP2 interpolated the bands from 220 k-points that symmetry leaves distinct, and misses further points near the edges by about 2 meV.", "Each mass is that of one parabolic band with as many holes and the same conductivity or Seebeck coefficient.", "The values without an axis are for grains of all orientations side by side.", "While one sign of carrier conducts, the coefficient depends on how the relaxation time changes with energy, and not on its length. The second set of values has scattering in proportion to the density of states, which in doped crystals missed measurements by more, nearly always falling short, and sometimes had the wrong sign.", "The highest power factor is sought among the dopings of 10¹⁷ to 10²¹ per cm³ that give the coefficient the carriers' own sign, and leave the Fermi level within 0.5 eV of the gap.", "Doping only moves the Fermi level in the static crystal's bands, which is crude at 10²¹ per cm³. Phonon drag and polarons are left out, and whether the crystal can be so doped or so heated isn't calculated.", "The remaining notes are on the crystal's structure and ground state.", "The gap in r²SCAN+rVV10 is typically 20 to 30% too narrow, by our tests."], "values": {"net_doping_per_cm3": [1e+18, 1e+19, 1e+20, 1e+21], "seebeck_coefficient_microvolt_per_K": {"300 K": [500, 304, 129, 40], "600 K": [595, 398, 210, 79], "900 K": [657, 459, 267, 113]}, "seebeck_coefficient_with_scattering_by_density_of_states_microvolt_per_K": {"300 K": [443, 250, 86, 10], "600 K": [534, 337, 151, 25], "900 K": [588, 390, 198, 44]}, "seebeck_coefficient_by_axis_microvolt_per_K": {"a": {"300 K": [499, 304, 129, 40], "600 K": [596, 398, 210, 79], "900 K": [656, 459, 266, 109]}, "b": {"300 K": [500, 305, 129, 39], "600 K": [595, 398, 210, 78], "900 K": [656, 458, 266, 110]}, "c": {"300 K": [500, 304, 129, 39], "600 K": [595, 398, 210, 80], "900 K": [659, 461, 269, 119]}}, "conductivity_over_relaxation_time_1e18_per_ohm_m_s": {"300 K": [0.039, 0.39, 3.7, 27], "600 K": [0.035, 0.35, 3.4, 26], "900 K": [0.031, 0.31, 3.0, 25]}, "conductivity_over_relaxation_time_by_axis_1e18_per_ohm_m_s": {"a": {"300 K": [0.039, 0.39, 3.7, 28], "600 K": [0.035, 0.35, 3.4, 27], "900 K": [0.032, 0.31, 3.1, 25]}, "b": {"300 K": [0.039, 0.38, 3.7, 27], "600 K": [0.035, 0.35, 3.3, 26], "900 K": [0.031, 0.31, 3.0, 24]}, "c": {"300 K": [0.039, 0.39, 3.7, 27], "600 K": [0.035, 0.35, 3.4, 26], "900 K": [0.032, 0.31, 3.1, 25]}}, "fermi_level_below_the_valence_band_top_eV": {"300 K": [-0.08, -0.02, 0.06, 0.28], "600 K": [-0.23, -0.11, 0.03, 0.27], "900 K": [-0.4, -0.22, -0.03, 0.24]}, "conductivity_mass_in_electron_masses": {"300 K": [0.72, 0.73, 0.76, 1.0], "600 K": [0.8, 0.81, 0.84, 1.1], "900 K": [0.9, 0.9, 0.93, 1.1]}, "seebeck_mass_in_electron_masses": {"300 K": [1.1, 1.1, 1.1, 1.3], "600 K": [1.1, 1.1, 1.1, 1.4], "900 K": [1.2, 1.2, 1.2, 1.4]}, "highest_power_factor_over_relaxation_time_1e10_W_per_m_K2_s": {"300 K": 6.2, "600 K": 17, "900 K": 32}, "doping_at_that_power_factor_per_cm3": {"300 K": 9e+19, "600 K": 3e+20, "900 K": 8e+20}, "seebeck_coefficient_at_that_power_factor_microvolt_per_K": {"300 K": 139, "600 K": 129, "900 K": 127}, "gap_of_these_bands_eV": 2.46}, "structure": {"cell": {"a": 8.717, "b": 12.323, "c": 4.357}, "sites": [["Sr", "2a", 0, 0, 0], ["Sr", "4f", 0.25, 0.25, 0.5], ["Ca", "2b", 0.5, 0, 0], ["Se", "4h", 0.2585, 0, 0.5], ["Se", "4i", 0, 0.2544, 0]], "relaxed_in": "r²SCAN+rVV10", "starting_structure": "a calculated one from the Alexandria database"}, "ground_state": {"method": "r²SCAN+rVV10", "program": "dft", "energy_above_hull_meV_per_atom": 12, "magnetic_order": "none"}, "notes_on_the_results": {"notes": ["The bands have a gap of 2.46 eV, against a gap of 2.59 eV without spin–orbit coupling.", "Within 0.3 eV of their top, the valence bands have maxima at Γ (one valley, shared by 2 bands)."]}, "run_times": {"this_property": ["r²SCAN single point, 2 runs (8 atoms): 7 s (54 k-points) and 12 s (180 k-points) on 4 vCPUs (AMD EPYC).", "r²SCAN single point with band energies, 2 runs (8 atoms, 54 k-points): 18 s (bands at 31 k-points) and 25 s (bands at 72 k-points) on 4 vCPUs (AMD EPYC).", "r²SCAN+SOC single point with band energies, 3 runs (8 atoms, 54 k-points): from 15 s (bands at 42 k-points) to 43 s (bands at 117 k-points) on 16 vCPUs (Intel Xeon), summing to 93 s.", "BoltzTraP2, band interpolation and Boltzmann transport (8 atoms, 9 bands, 220 irreducible k-points): 5 s on 4 vCPUs (AMD EPYC).", "BoltzTraP2, band interpolation and search for valleys (8 atoms, 9 bands, 220 irreducible k-points): 2 s on 4 vCPUs (AMD EPYC).", "Together these used 29 vCPU-minutes."]}}